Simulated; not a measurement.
{"formula": "LuZn12", "space_group": "I4/mmm", "property": "orbital make-up of the electronic states", "method": {"name": "r²SCAN, with Löwdin's projections of the states", "program": "our DFT code", "known_error": "In our tests on 61 crystals, our DFT code and VASP agreed within 0.05 eV on a centre and 1 point on a share nine times in ten, but another choice of orbitals often changes a share by 10 to 60% of itself, and typically moves a centre by 0.1 eV, or by 0.3 for an early metal's d and 0.7 for a metal's p."}, "notes": ["Our DFT code projects the states on free atoms' orbitals, made orthogonal by Löwdin's method, and our own script averages over energy, so counts and shares are approximate.", "A shell's centre is the mean energy of the middle 80% of its filled states, over all its element's atoms, and its marks are the means around their 10% and 90% points. Its count includes its share of the bonds, so a formally empty shell has one too.", "In our tests against measurement (in arXiv:1505.05245 and arXiv:2007.11150), r²SCAN put the d states of Zn and Cd 1.6 to 3.2 eV too high.", "Energies are from the Fermi level, and states are counted down to −12 eV, or −17 for Lu 5d and Zn 3d. A shell may have gaps between its marks, so its centre is a mean and needn't be a level. Weight in a distant band can pull a mark far out, and the centre too.", "Densities of states are of both spins, and are converged to about 5%, except beside narrow peaks and in dips. Those at the Fermi level are averaged over about 0.1 eV, so beside a steep edge they take in its tail.", "The d shell of Lu is wide enough to take in part of the neighbours' states, so its weight in the filled states and at the Fermi level can be too high.", "r²SCAN puts Lu's filled 4f levels too high, so their centre is too shallow.", "These states are calculated without spin–orbit coupling, which would split Lu 4f."], "caution": "Some of these results are doubtful; see the notes after them.", "structure": {"cell": {"a": 8.699, "c": 5.114}, "sites": [["Lu", "2a", 0, 0, 0], ["Zn", "8f", 0.25, 0.25, 0.25], ["Zn", "8i", 0.3535, 0, 0], ["Zn", "8j", 0.284, 0.5, 0]], "relaxed_in": "r²SCAN", "starting_structure": "a calculated one from the Materials Project"}, "values": {"filled_shells": {"Lu 5d": {"electrons_per_atom": 3.3, "centre_eV": -2.38, "lower_mark_eV": -7.5, "upper_mark_eV": -0.5}, "Lu 4f": {"electrons_per_atom": 14.0, "centre_eV": -5.29, "lower_mark_eV": -5.3, "upper_mark_eV": -5.2}, "Zn 3d": {"electrons_per_atom": 10.0, "centre_eV": -7.89, "lower_mark_eV": -8.7, "upper_mark_eV": -7.3}}, "states_at_the_fermi_level_per_eV_per_atom": 0.18, "mean_states_per_eV_per_atom_in_ranges_from_the_fermi_level": {"−1.5 to 0 eV": 0.3, "−0.3 to 0 eV": 0.19, "0 to 0.3 eV": 0.19, "0 to 1.5 eV": 0.2}, "shares_at_the_fermi_level_percent": {"Lu 5d": 23, "Zn 3d": 3, "the rest": 74}, "states_at_the_fermi_level_per_eV_per_atom_of_its_element": {"Lu 5d": 0.54, "Lu 4f": 0.001, "Zn 3d": 0.005}}, "ground_state": {"method": "r²SCAN", "program": "our DFT code", "energy_above_hull_meV_per_atom": 2, "magnetic_order": "none"}, "notes_on_the_results": {"notes": ["Within 1.5 eV of the Fermi level the density of states, per eV and atom and averaged over about 0.1 eV, is highest (0.40) at −0.70 eV. Within 1.5 eV of the Fermi level it is lowest (0.17) at +0.85 eV.", "The rest of the states lies in shells that aren't named, such as most elements' outer s, or in no orbital, as between the atoms. At the Fermi level it is so large that the named shells are a poor description. Most metals' empty p shells aren't projected on, so their neighbours' counts and shares take in part of that weight."]}, "run_times": {"this_property": ["Our DFT code, r²SCAN single point with density of states (13 atoms, 8×8×8 k-mesh, 15×15×15 k-mesh for the density of states): 38 s on 16 vCPUs (AMD EPYC)."]}}